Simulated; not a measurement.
{"formula": "Pd3Cu2Zn4", "space_group": "C2/m", "property": "orbital make-up of the electronic states", "method": {"name": "r²SCAN, with Löwdin's projections of the states", "program": "our DFT code", "known_error": "In our tests on 61 crystals, our DFT code and VASP agreed within 0.05 eV on a centre and 1 point on a share nine times in ten, but another choice of orbitals often changes a share by 10 to 60% of itself, and typically moves a centre by 0.1 eV, or by 0.3 for an early metal's d and 0.7 for a metal's p."}, "notes": ["Our DFT code projects the states on free atoms' orbitals, made orthogonal by Löwdin's method, and our own script averages over energy, so counts and shares are approximate.", "A shell's centre is the mean energy of the middle 80% of its filled states, over all its element's atoms, and its marks are the means around their 10% and 90% points. Its count includes its share of the bonds, so a formally empty shell has one too.", "In our tests against measurement (in arXiv:1505.05245 and arXiv:2007.11150), r²SCAN put the d states of Zn and Cd 1.6 to 3.2 eV too high.", "Energies are from the Fermi level, and states are counted down to −12 eV, or −17 for Zn 3d. A shell may have gaps between its marks, so its centre is a mean and needn't be a level. Weight in a distant band can pull a mark far out, and the centre too.", "Densities of states are of both spins, and are converged to about 5%, except beside narrow peaks and in dips. Those at the Fermi level are averaged over about 0.1 eV, so beside a steep edge they take in its tail."], "caution": "Some of these results are doubtful; see the notes after them.", "values": {"filled_shells": {"Pd 4d": {"electrons_per_atom": 9.6, "centre_eV": -3.2, "lower_mark_eV": -5.3, "upper_mark_eV": -1.6}, "Cu 3d": {"electrons_per_atom": 9.8, "centre_eV": -2.97, "lower_mark_eV": -4.2, "upper_mark_eV": -2.0}, "Zn 3d": {"electrons_per_atom": 10.0, "centre_eV": -7.53, "lower_mark_eV": -7.9, "upper_mark_eV": -6.8}}, "states_at_the_fermi_level_per_eV_per_atom": 0.28, "mean_states_per_eV_per_atom_in_ranges_from_the_fermi_level": {"−1.5 to 0 eV": 0.39, "−0.3 to 0 eV": 0.29, "0 to 0.3 eV": 0.27, "0 to 1.5 eV": 0.27}, "shares_at_the_fermi_level_percent": {"Pd 4d": 22, "Cu 3d": 6, "Zn 3d": 1, "the rest": 70}, "states_at_the_fermi_level_per_eV_per_atom_of_its_element": {"Pd 4d": 0.18, "Cu 3d": 0.08, "Zn 3d": 0.007}}, "structure": {"cell": {"a": 8.198, "b": 3.851, "c": 7.954, "beta": 104.33}, "sites": [["Pd", "2a", 0, 0, 0], ["Pd", "4i", 0.3307, 0, 0.4248], ["Cu", "4i", 0.3355, 0, 0.7809], ["Zn", "4i", 0.0079, 0, 0.3372], ["Zn", "4i", 0.334, 0, 0.1072]], "relaxed_in": "r²SCAN", "starting_structure": "a calculated one from the Alexandria database"}, "ground_state": {"method": "r²SCAN", "program": "our DFT code", "energy_above_hull_meV_per_atom": 75, "magnetic_order": "none"}, "notes_on_the_results": {"notes": ["Within 1.5 eV of the Fermi level the density of states, per eV and atom and averaged over about 0.1 eV, is highest (0.68) at the lower end of that range. Within 1.5 eV of the Fermi level it is lowest (0.25) at +0.50 eV.", "The rest of the states lies in shells that aren't named, such as most elements' outer s, or in no orbital, as between the atoms. At the Fermi level it is so large that the named shells are a poor description. Most metals' empty p shells aren't projected on, so their neighbours' counts and shares take in part of that weight."]}, "run_times": {"this_property": ["Our DFT code, r²SCAN single point with density of states (9 atoms, 500 k-points, 3,249-point k-mesh for the density of states): 46 s on 16 vCPUs (AMD EPYC)."]}}